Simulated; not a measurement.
{"formula": "NaCrW2O8", "space_group": "P2/c", "property": "infrared spectrum", "method": {"name": "r²SCAN+U (U = 1 eV on Cr and 3 eV on W), from the harmonic vibrations at Γ and the Born charges, with those charges from Berry phases, and with the electronic permittivity in HSE06", "program": "dft", "known_error": "In our tests of r²SCAN on 200 measured infrared and Raman lines of 41 crystals, half of the frequencies were within 1.6% and nine in ten within 7%, soft ones worst, but no intensity was compared with a measurement; none of those tests was on a magnet."}, "notes": ["In our tests HSE06's electronic permittivity was 5% below the measured one in MnO, and 7 to 25% below PBEsol+U's in four oxides.", "By symmetry, the optical modes are 17Ag + 19Bg, seen in Raman spectra alone; and 16Au + 17Bu, seen in infrared spectra alone.", "Only a few kinds of bond are examined in naming a mode's motion, so it may also stretch others.", "The lines are at their harmonic, transverse frequencies. Stability away from Γ wasn't calculated. Intensities are areas, averaged over directions and for a mole of the formula as it's written. A relative one has the largest as 100, and is null where symmetry forbids the line. Brackets give the direction of the field that is absorbed. Only the main shares of the kinetic energy are given.", "The values leave out spin–orbit coupling.", "The remaining notes are on the crystal's structure and ground state.", "In our tests on oxides, the gap in r²SCAN with a U missed measured ones by 0.5 eV on average, and was about as often too wide as too narrow.", "r²SCAN+U can choose the wrong magnetic order, or give one to a crystal that really has none."], "values": {"infrared_active_lines": 33, "strongest_line_cm-1": 590, "its_intensity_km_per_mol": 2164, "total_intensity_km_per_mol": 10875, "highest_polar_longitudinal_frequency_cm-1": 998, "lines": [{"frequency_cm-1": 75, "symmetry": "Bg", "relative_intensity": null, "raman_active": true, "kinetic_energy": "W 84%, O 16%"}, {"frequency_cm-1": 80, "symmetry": "Ag", "relative_intensity": null, "raman_active": true, "kinetic_energy": "W 78%, O 19%"}, {"frequency_cm-1": 87, "symmetry": "Au (∥ b)", "relative_intensity": 0, "raman_active": false, "kinetic_energy": "W 81%"}, {"frequency_cm-1": 107, "symmetry": "Bg", "relative_intensity": null, "raman_active": true, "kinetic_energy": "W 76%, O 18%"}, {"frequency_cm-1": 125, "symmetry": "Ag", "relative_intensity": null, "raman_active": true, "kinetic_energy": "W 78%, O 20%"}, {"frequency_cm-1": 142, "symmetry": "Bu (⊥ b)", "relative_intensity": 0, "raman_active": false, "kinetic_energy": "W 65%, O 26%"}, {"frequency_cm-1": 149, "symmetry": "Ag", "relative_intensity": null, "raman_active": true, "kinetic_energy": "W 69%, Na 17%"}, {"frequency_cm-1": 151, "symmetry": "Bu (⊥ b)", "relative_intensity": 0, "raman_active": false, "kinetic_energy": "Na 65%, O 25%"}, {"frequency_cm-1": 164, "symmetry": "Au (∥ b)", "relative_intensity": 1, "raman_active": false, "kinetic_energy": "Na 79%"}, {"frequency_cm-1": 174, "symmetry": "Bg", "relative_intensity": null, "raman_active": true, "kinetic_energy": "W 59%, O 28%"}, {"frequency_cm-1": 176, "symmetry": "Au (∥ b)", "relative_intensity": 0, "raman_active": false, "kinetic_energy": "O 56%, W 31%"}, {"frequency_cm-1": 183, "symmetry": "Bg", "relative_intensity": null, "raman_active": true, "kinetic_energy": "Na 59%, O 27%"}, {"frequency_cm-1": 195, "symmetry": "Ag", "relative_intensity": null, "raman_active": true, "kinetic_energy": "Na 53%, W 22%, O 22%"}, {"frequency_cm-1": 200, "symmetry": "Bu (⊥ b)", "relative_intensity": 3, "raman_active": false, "kinetic_energy": "O 59%, Na 15%"}, {"frequency_cm-1": 207, "symmetry": "Bg", "relative_intensity": null, "raman_active": true, "kinetic_energy": "Na 82%, O 15%"}, {"frequency_cm-1": 213, "symmetry": "Bu (⊥ b)", "relative_intensity": 6, "raman_active": false, "kinetic_energy": "O 44%, Na 39%"}, {"frequency_cm-1": 217, "symmetry": "Ag", "relative_intensity": null, "raman_active": true, "kinetic_energy": "O 79%"}, {"frequency_cm-1": 229, "symmetry": "Au (∥ b)", "relative_intensity": 6, "raman_active": false, "kinetic_energy": "W 58%, O 26%"}, {"frequency_cm-1": 233, "symmetry": "Ag", "relative_intensity": null, "raman_active": true, "kinetic_energy": "O 58%, Cr 24%"}, {"frequency_cm-1": 243, "symmetry": "Bg", "relative_intensity": null, "raman_active": true, "kinetic_energy": "O 40%, Na 32%, W 20%"}, {"frequency_cm-1": 243, "symmetry": "Bu (⊥ b)", "relative_intensity": 16, "raman_active": false, "kinetic_energy": "O 51%, Na 29%"}, {"frequency_cm-1": 245, "symmetry": "Bu (⊥ b)", "relative_intensity": 29, "raman_active": false, "kinetic_energy": "O 51%, Cr 18%, W 17%"}, {"frequency_cm-1": 264, "symmetry": "Bu (⊥ b)", "relative_intensity": 6, "raman_active": false, "kinetic_energy": "O 59%, Na 24%"}, {"frequency_cm-1": 265, "symmetry": "Bg", "relative_intensity": null, "raman_active": true, "kinetic_energy": "Cr 78%, O 18%"}, {"frequency_cm-1": 271, "symmetry": "Au (∥ b)", "relative_intensity": 8, "raman_active": false, "kinetic_energy": "O 74%"}, {"frequency_cm-1": 276, "symmetry": "Ag", "relative_intensity": null, "raman_active": true, "kinetic_energy": "O 68%, Cr 28%"}, {"frequency_cm-1": 281, "symmetry": "Bg", "relative_intensity": null, "raman_active": true, "kinetic_energy": "O 88%"}, {"frequency_cm-1": 288, "symmetry": "Au (∥ b)", "relative_intensity": 7, "raman_active": false, "kinetic_energy": "O 77%"}, {"frequency_cm-1": 302, "symmetry": "Bg", "relative_intensity": null, "raman_active": true, "kinetic_energy": "O 68%, Cr 18%"}, {"frequency_cm-1": 305, "symmetry": "Au (∥ b)", "relative_intensity": 3, "raman_active": false, "kinetic_energy": "O 95%"}, {"frequency_cm-1": 309, "symmetry": "Bu (⊥ b)", "relative_intensity": 34, "raman_active": false, "kinetic_energy": "O 68%, Cr 28%"}, {"frequency_cm-1": 310, "symmetry": "Ag", "relative_intensity": null, "raman_active": true, "kinetic_energy": "O 76%, Cr 15%"}, {"frequency_cm-1": 314, "symmetry": "Bg", "relative_intensity": null, "raman_active": true, "kinetic_energy": "O 96%"}, {"frequency_cm-1": 316, "symmetry": "Ag", "relative_intensity": null, "raman_active": true, "kinetic_energy": "O 96%"}, {"frequency_cm-1": 331, "symmetry": "Bu (⊥ b)", "relative_intensity": 2, "raman_active": false, "kinetic_energy": "O 69%, Cr 28%"}, {"frequency_cm-1": 376, "symmetry": "Bg", "relative_intensity": null, "raman_active": true, "kinetic_energy": "O 48%, Cr 41%"}, {"frequency_cm-1": 381, "symmetry": "Au (∥ b)", "relative_intensity": 30, "raman_active": false, "kinetic_energy": "O 61%, Cr 35%"}, {"frequency_cm-1": 387, "symmetry": "Bu (⊥ b)", "relative_intensity": 22, "raman_active": false, "kinetic_energy": "O 81%, Cr 18%"}, {"frequency_cm-1": 391, "symmetry": "Au (∥ b)", "relative_intensity": 2, "raman_active": false, "kinetic_energy": "O 96%"}, {"frequency_cm-1": 398, "symmetry": "Bg", "relative_intensity": null, "raman_active": true, "kinetic_energy": "O 76%, Cr 22%"}, {"frequency_cm-1": 416, "symmetry": "Ag", "relative_intensity": null, "raman_active": true, "kinetic_energy": "O 97%"}, {"frequency_cm-1": 428, "symmetry": "Ag", "relative_intensity": null, "raman_active": true, "kinetic_energy": "O 86%"}, {"frequency_cm-1": 436, "symmetry": "Bu (⊥ b)", "relative_intensity": 6, "raman_active": false, "kinetic_energy": "O 65%, Cr 32%"}, {"frequency_cm-1": 446, "symmetry": "Bg", "relative_intensity": null, "raman_active": true, "kinetic_energy": "O 81%"}, {"frequency_cm-1": 449, "symmetry": "Au (∥ b)", "relative_intensity": 41, "raman_active": false, "kinetic_energy": "O 93%"}, {"frequency_cm-1": 461, "symmetry": "Bg", "relative_intensity": null, "raman_active": true, "kinetic_energy": "O 97%"}, {"frequency_cm-1": 470, "symmetry": "Bu (⊥ b)", "relative_intensity": 10, "raman_active": false, "kinetic_energy": "O 88%"}, {"frequency_cm-1": 486, "symmetry": "Ag", "relative_intensity": null, "raman_active": true, "kinetic_energy": "O 94%"}, {"frequency_cm-1": 487, "symmetry": "Au (∥ b)", "relative_intensity": 0, "raman_active": false, "kinetic_energy": "O 99%"}, {"frequency_cm-1": 504, "symmetry": "Bg", "relative_intensity": null, "raman_active": true, "kinetic_energy": "O 98%", "motion": "stretches W–O"}, {"frequency_cm-1": 545, "symmetry": "Bu (⊥ b)", "relative_intensity": 22, "raman_active": false, "kinetic_energy": "O 94%", "motion": "stretches W–O"}, {"frequency_cm-1": 548, "symmetry": "Au (∥ b)", "relative_intensity": 2, "raman_active": false, "kinetic_energy": "O 96%"}, {"frequency_cm-1": 564, "symmetry": "Ag", "relative_intensity": null, "raman_active": true, "kinetic_energy": "O 96%", "motion": "stretches W–O"}, {"frequency_cm-1": 590, "symmetry": "Bu (⊥ b)", "relative_intensity": 100, "raman_active": false, "kinetic_energy": "O 97%", "motion": "stretches W–O"}, {"frequency_cm-1": 596, "symmetry": "Ag", "relative_intensity": null, "raman_active": true, "kinetic_energy": "O 95%", "motion": "stretches W–O"}, {"frequency_cm-1": 623, "symmetry": "Bg", "relative_intensity": null, "raman_active": true, "kinetic_energy": "O 98%", "motion": "stretches W–O"}, {"frequency_cm-1": 645, "symmetry": "Au (∥ b)", "relative_intensity": 41, "raman_active": false, "kinetic_energy": "O 98%", "motion": "stretches W–O"}, {"frequency_cm-1": 676, "symmetry": "Bg", "relative_intensity": null, "raman_active": true, "kinetic_energy": "O 97%", "motion": "stretches W–O"}, {"frequency_cm-1": 678, "symmetry": "Bu (⊥ b)", "relative_intensity": 19, "raman_active": false, "kinetic_energy": "O 93%", "motion": "stretches W–O"}, {"frequency_cm-1": 698, "symmetry": "Au (∥ b)", "relative_intensity": 0, "raman_active": false, "kinetic_energy": "O 98%", "motion": "stretches W–O"}, {"frequency_cm-1": 700, "symmetry": "Ag", "relative_intensity": null, "raman_active": true, "kinetic_energy": "O 95%", "motion": "stretches W–O"}, {"frequency_cm-1": 752, "symmetry": "Bu (⊥ b)", "relative_intensity": 41, "raman_active": false, "kinetic_energy": "O 92%", "motion": "stretches W–O"}, {"frequency_cm-1": 801, "symmetry": "Au (∥ b)", "relative_intensity": 6, "raman_active": false, "kinetic_energy": "O 95%", "motion": "stretches W–O"}, {"frequency_cm-1": 802, "symmetry": "Bg", "relative_intensity": null, "raman_active": true, "kinetic_energy": "O 95%", "motion": "stretches W–O"}, {"frequency_cm-1": 827, "symmetry": "Ag", "relative_intensity": null, "raman_active": true, "kinetic_energy": "O 96%", "motion": "stretches W–O"}, {"frequency_cm-1": 950, "symmetry": "Bg", "relative_intensity": null, "raman_active": true, "kinetic_energy": "O 95%", "motion": "stretches W–O"}, {"frequency_cm-1": 950, "symmetry": "Au (∥ b)", "relative_intensity": 18, "raman_active": false, "kinetic_energy": "O 95%", "motion": "stretches W–O"}, {"frequency_cm-1": 968, "symmetry": "Bu (⊥ b)", "relative_intensity": 17, "raman_active": false, "kinetic_energy": "O 93%", "motion": "stretches W–O"}, {"frequency_cm-1": 998, "symmetry": "Ag", "relative_intensity": null, "raman_active": true, "kinetic_energy": "O 92%", "motion": "stretches W–O"}]}, "structure": {"cell": {"a": 9.808, "b": 5.733, "c": 4.949, "beta": 90.12}, "sites": [["Na", "2e", 0, 0.1916, 0.25], ["Cr", "2f", 0.5, 0.1481, 0.25], ["W", "4g", 0.2646, 0.3179, 0.7361], ["O", "4g", 0.1465, 0.1202, 0.6168], ["O", "4g", 0.1714, 0.4117, 0.0474], ["O", "4g", 0.3771, 0.3742, 0.4216], ["O", "4g", 0.3917, 0.1209, 0.9103]], "relaxed_in": "r²SCAN+U (U = 1 eV on Cr and 3 eV on W)", "starting_structure": "a calculated one from the Materials Project"}, "ground_state": {"method": "r²SCAN+U", "program": "dft", "energy_above_hull_meV_per_atom": 0, "magnetic_order": "antiferromagnetic"}, "notes_on_the_results": {"notes": ["The Born charges, as means over directions and each element's atoms, are 1.45 for Na, 3.37 for Cr, 5.94 for W and −2.09 for O. A line's dipole needn't follow from the mean Born charges, since their principal values run from 1.09 to 2.08 for Na, from 2.62 to 3.78 for Cr, from 4.03 to 7.61 for W and from −4.25 to −0.68 for O."]}, "run_times": {"this_property": ["r²SCAN+U finite-difference Γ-point phonons with their ground state (48 atoms, 36 k-points, spin-polarised): 27 min on 16 vCPUs (AMD EPYC).", "r²SCAN+U single point with Berry-phase polarisation, 37 runs (48 atoms, 54 k-points, spin-polarised): 26 s to 1.9 min each on 16 vCPUs (AMD EPYC), summing to 52 min.", "HSE06 single point (48 atoms, 8 k-points, spin-polarised): 82 s on 16 vCPUs (AMD EPYC).", "HSE06 DFPT permittivity and Born charges with their ground state (48 atoms, 8 k-points, further k-points of its own for the field's response, spin-polarised): 18 min on 32 vCPUs (AMD EPYC).", "Together these used 31 vCPU-hours."]}}